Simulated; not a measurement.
{"formula": "FeTiO3", "space_group": "R-3", "property": "magnetic order and moments", "units": {"net spin moment": "μB per formula unit", "spin moment of Fe": "μB"}, "notes": ["An atom's calculated moment is the spin within a sphere whose radius is about 0.4 of its shortest bond. That isn't what is measured: in an ionic crystal it leaves out part of the ion's spin, a tenth in one test. So no difference from a measured moment is worked out.", "The measured volume is a single paper's, mostly at room temperature, and other papers' can differ from it by 1 or 2%.", "A ground state's magnetic order is among collinear orders.", "A ground state's net spin moment is of the spins alone.", "A ground state's spin moment of Fe is of the spin within an atomic sphere.", "A hybrid's magnetic order is among a few collinear orders from r²SCAN's search.", "The starting structure is a measured one from the Crystallography Open Database, with 10 atoms in the primitive cell.", "The ground states with a U are in PBE+U (U = 3.5 eV on Fe) and r²SCAN+U (U = 2.5 eV on Fe and 1.4 eV on Ti).", "Each ground state has the lowest of a few collinear magnetic orders, which needn't be the real crystal's.", "A method without structure_from relaxed the crystal itself. Its time sums all of its runs on this crystal, with any search of magnetic orders. A method with structure_from starts from that ground state, whose runs its time leaves out, and so does one with relaxed_again_from, which then relaxes the crystal by its own method. Runs on elements and free atoms, which many crystals share, are mostly left out too. Machines differ, so like runs' times can differ severalfold. K-points are counted before symmetry."], "notes_on_several_methods": [{"methods": ["LDA", "AM05", "BLYP", "PBE", "PBEsol", "revPBE", "RPBE", "BEEF-vdW", "optB86b-vdW", "optB88-vdW", "PBE+D3", "rev-vdW-DF2", "revPBE+D3", "rVV10", "vdW-DF-cx", "vdW-DF2", "vdW-DF3-opt2", "revTPSS", "r²SCAN in our DFT code", "r²SCAN in ABINIT 10.8.3", "r²SCAN+D3", "r²SCAN+D4", "r²SCAN+rVV10"], "note": "The ground state's runs didn't search the filling of the open d or f shell, so a state of lower energy, perhaps with a gap, may have been missed."}], "calculated": {"the local density approximation": [{"method": "LDA", "program": "our DFT code", "values": {"magnetic order": "ferromagnetic", "net spin moment": 4.0, "spin moment of Fe": 3.24}, "vCPU_hours": 1.7, "longest_run": "Our DFT code, LDA relaxation (40 atoms, 121 k-points, spin-polarised, 5 steps): 2.1 min on 16 vCPUs (AMD EPYC)"}], "GGAs": [{"method": "AM05", "program": "VASP 6.6.1", "values": {"magnetic order": "ferromagnetic", "net spin moment": 4.0, "spin moment of Fe": 3.33}}, {"method": "BLYP", "program": "our DFT code", "qualified_as": {"magnetic order": "undecided"}, "values": {"magnetic order": "ferromagnetic", "net spin moment": 4.0, "spin moment of Fe": 3.38}, "vCPU_hours": 1.4, "longest_run": "Our DFT code, BLYP relaxation (20 atoms, 192 k-points, spin-polarised, 11 steps): 1.8 min on 16 vCPUs (AMD EPYC)"}, {"method": "PBE", "program": "VASP 6.6.1", "values": {"magnetic order": "ferromagnetic", "net spin moment": 4.0, "spin moment of Fe": 3.38}}, {"method": "PBE", "program": "our DFT code", "values": {"magnetic order": "ferromagnetic", "net spin moment": 4.0, "spin moment of Fe": 3.37}, "vCPU_hours": 4.9, "longest_run": "Our DFT code, PBE single point (40 atoms, 256 k-points, spin-polarised): 4.4 min on 16 vCPUs (Intel Xeon)"}, {"method": "PBEsol", "program": "our DFT code", "values": {"magnetic order": "ferromagnetic", "net spin moment": 4.0, "spin moment of Fe": 3.32}, "vCPU_hours": 2.5, "longest_run": "Our DFT code, PBEsol relaxation (40 atoms, 121 k-points, spin-polarised, 6 steps): 2.4 min on 16 vCPUs (Intel Xeon)"}, {"method": "PBEsol", "program": "VASP 6.6.1", "values": {"magnetic order": "ferromagnetic", "net spin moment": 4.0, "spin moment of Fe": 3.33}}, {"method": "revPBE", "program": "our DFT code", "values": {"magnetic order": "ferromagnetic", "net spin moment": 4.0, "spin moment of Fe": 3.36}, "vCPU_hours": 3.2, "longest_run": "Our DFT code, revPBE relaxation (20 atoms, 192 k-points, spin-polarised, 8 steps): 1.9 min on 16 vCPUs (AMD EPYC)"}, {"method": "RPBE", "program": "our DFT code", "values": {"magnetic order": "ferromagnetic", "net spin moment": 4.0, "spin moment of Fe": 3.36}, "vCPU_hours": 4.8, "longest_run": "Our DFT code, RPBE relaxation (20 atoms, 432 k-points, spin-polarised, 7 steps): 4.1 min on 16 vCPUs (AMD EPYC)"}], "GGAs with dispersion forces": [{"method": "BEEF-vdW", "program": "VASP 6.6.1", "values": {"magnetic order": "ferromagnetic", "net spin moment": 4.0, "spin moment of Fe": 3.37}}, {"method": "optB86b-vdW", "program": "VASP 6.6.1", "values": {"magnetic order": "ferromagnetic", "net spin moment": 4.0, "spin moment of Fe": 3.35}}, {"method": "optB88-vdW", "program": "VASP 6.6.1", "values": {"magnetic order": "ferromagnetic", "net spin moment": 4.0, "spin moment of Fe": 3.35}}, {"method": "PBE+D3", "program": "our DFT code", "values": {"magnetic order": "ferromagnetic", "net spin moment": 4.0, "spin moment of Fe": 3.35}, "vCPU_hours": 5.2, "longest_run": "Our DFT code, PBE+D3 relaxation (40 atoms, 121 k-points, spin-polarised, 8 steps): 5.1 min on 16 vCPUs (Intel Xeon)"}, {"method": "rev-vdW-DF2", "program": "VASP 6.6.1", "values": {"magnetic order": "ferromagnetic", "net spin moment": 4.0, "spin moment of Fe": 3.35}}, {"method": "revPBE+D3", "program": "our DFT code", "values": {"magnetic order": "ferromagnetic", "net spin moment": 4.0, "spin moment of Fe": 3.37}, "vCPU_hours": 2.9, "longest_run": "Our DFT code, revPBE+D3 relaxation (40 atoms, 121 k-points, spin-polarised, 9 steps): 3.3 min on 16 vCPUs (AMD EPYC)"}, {"method": "rVV10", "program": "VASP 6.6.1", "qualified_as": {"magnetic order": "undecided"}, "values": {"magnetic order": "ferromagnetic", "net spin moment": 4.0, "spin moment of Fe": 3.35}}, {"method": "vdW-DF-cx", "program": "VASP 6.6.1", "values": {"magnetic order": "ferromagnetic", "net spin moment": 4.0, "spin moment of Fe": 3.35}}, {"method": "vdW-DF2", "program": "VASP 6.6.1", "values": {"magnetic order": "ferromagnetic", "net spin moment": 4.0, "spin moment of Fe": 3.32}}, {"method": "vdW-DF3-opt2", "program": "VASP 6.6.1", "values": {"magnetic order": "ferromagnetic", "net spin moment": 4.0, "spin moment of Fe": 3.34}}], "meta-GGAs": [{"method": "LAK", "program": "VASP 6.6.1", "values": {"magnetic order": "ferromagnetic", "net spin moment": 4.0, "spin moment of Fe": 3.59}}, {"method": "MS2", "program": "VASP 6.6.1", "values": {"magnetic order": "none", "net spin moment": 0.0, "spin moment of Fe": 0.0}}, {"method": "revTPSS", "program": "VASP 6.6.1", "values": {"magnetic order": "ferromagnetic", "net spin moment": 4.0, "spin moment of Fe": 3.4}}, {"method": "r²SCAN", "program": "our DFT code", "values": {"magnetic order": "ferromagnetic", "net spin moment": 4.0, "spin moment of Fe": 3.51}, "vCPU_hours": 2.9, "longest_run": "Our DFT code, r²SCAN relaxation (10 atoms, 432 k-points, spin-polarised, 8 steps): 2.2 min on 16 vCPUs (AMD EPYC)"}, {"method": "r²SCAN", "program": "VASP 6.6.1", "values": {"magnetic order": "ferromagnetic", "net spin moment": 4.0, "spin moment of Fe": 3.51}}, {"method": "r²SCAN", "program": "ABINIT 10.8.3", "values": {"magnetic order": "ferromagnetic", "net spin moment": 4.0, "spin moment of Fe": 3.51}}, {"method": "r²SCAN+D3", "program": "our DFT code", "values": {"magnetic order": "ferromagnetic", "net spin moment": 4.0, "spin moment of Fe": 3.5}, "vCPU_hours": 3.0, "longest_run": "Our DFT code, r²SCAN+D3 relaxation (10 atoms, 432 k-points, spin-polarised, 8 steps): 1.8 min on 16 vCPUs (AMD EPYC)"}, {"method": "r²SCAN+D4", "program": "our DFT code", "values": {"magnetic order": "ferromagnetic", "net spin moment": 4.0, "spin moment of Fe": 3.5}, "vCPU_hours": 4.1, "longest_run": "Our DFT code, r²SCAN+D4 relaxation (10 atoms, 432 k-points, spin-polarised, 14 steps): 4.2 min on 16 vCPUs (AMD EPYC)"}, {"method": "r²SCAN+rVV10", "program": "our DFT code", "values": {"magnetic order": "ferromagnetic", "net spin moment": 4.0, "spin moment of Fe": 3.5}, "vCPU_hours": 4.5, "longest_run": "Our DFT code, r²SCAN+rVV10 relaxation (40 atoms, 64 k-points, spin-polarised, 6 steps): 3.5 min on 16 vCPUs (AMD EPYC)"}], "functionals with a Hubbard U": [{"method": "PBE+U", "program": "our DFT code", "qualified_as": {"net spin moment": "in its own antiferromagnetic order"}, "values": {"magnetic order": "antiferromagnetic", "net spin moment": 0.0, "spin moment of Fe": 3.38}, "vCPU_hours": 8.3, "longest_run": "Our DFT code, PBE+U relaxation (10 atoms, 98 k-points, spin-polarised, 18 steps): 15 min on 4 vCPUs (Intel Xeon)"}, {"method": "r²SCAN+U", "program": "our DFT code", "qualified_as": {"net spin moment": "in its own antiferromagnetic order"}, "values": {"magnetic order": "antiferromagnetic", "net spin moment": 0.0, "spin moment of Fe": 3.42}, "vCPU_hours": 15, "longest_run": "Our DFT code, r²SCAN+U relaxation (10 atoms, 432 k-points, spin-polarised, 2 steps): 12 min on 16 vCPUs (Intel Xeon)"}, {"method": "PBEsol with its own U and V", "program": "our DFT code", "structure_from": "r²SCAN+U", "calculation": "linear response for U and V", "magnetic_order_of_its_ground_state": "antiferromagnetic", "values": {"spin moment of Fe": 3.41}, "vCPU_hours": 11, "longest_run": "Our DFT code, PBEsol+U+V self-consistent Hubbard parameters by DFPT with ground states and bands (20 atoms, 16 k-points, 4-point q-mesh, spin-polarised): 20 min on 32 vCPUs (AMD EPYC)"}, {"method": "r²SCAN with its own U and V", "program": "our DFT code", "structure_from": "r²SCAN+U", "calculation": "linear response for U and V in r²SCAN", "magnetic_order_of_its_ground_state": "antiferromagnetic", "values": {"spin moment of Fe": 3.46}, "vCPU_hours": 314, "longest_run": "Our DFT code, r²SCAN+U+V self-consistent Hubbard parameters by finite-difference linear response in the cell and a supercell, with ground states and bands (160 atoms, 2 k-points, spin-polarised): 5.2 h on 60 vCPUs (AMD EPYC)"}], "hybrid functionals": [{"method": "B3LYP", "program": "our DFT code", "qualified_as": {"magnetic order": "undecided", "net spin moment": "in its own antiferromagnetic order"}, "values": {"magnetic order": "antiferromagnetic", "net spin moment": 0.0, "spin moment of Fe": 3.36}, "vCPU_hours": 151, "longest_run": "Our DFT code, B3LYP relaxation (20 atoms, 64 k-points, spin-polarised, 17 steps): 2.8 h on 16 vCPUs (AMD EPYC)", "notes_on_the_results": {"notes": ["Its relaxed structure has space group P-1."]}}, {"method": "r²SCANh", "program": "our DFT code", "qualified_as": {"net spin moment": "in its own antiferromagnetic order"}, "values": {"magnetic order": "antiferromagnetic", "net spin moment": 0.0, "spin moment of Fe": 3.42}, "vCPU_hours": 217, "longest_run": "Our DFT code, r²SCANh relaxation (20 atoms, 64 k-points, spin-polarised, 11 steps): 3.9 h on 16 vCPUs (AMD EPYC)"}]}, "without_a_value": [{"methods": ["r²SCAN0 in our DFT code"], "why": "It gave no result. It was stopped before it finished."}, {"methods": ["SCAN in VASP"], "why": "Our set-up doesn't run it."}, {"methods": ["r²SCAN-L in VASP"], "why": "Our set-up doesn't run it."}, {"methods": ["OFR2 in VASP"], "why": "Our set-up doesn't run it."}], "notes_on_the_results": {"notes_on_several_methods": [{"methods": ["PBE+U", "r²SCAN+U", "PBEsol with its own U and V", "r²SCAN with its own U and V"], "note": "Its relaxed structure has space group P-1, to within 0.1 Å."}]}}